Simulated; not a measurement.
{"formula": "BiIn2Se4", "space_group": "I4/m", "property": "orbital make-up of the electronic states", "method": {"name": "r²SCAN+rVV10, with Löwdin's projections of the states", "program": "our DFT code", "known_error": "In our tests on 61 crystals, our DFT code and VASP agreed within 0.05 eV on a centre and 1 point on a share nine times in ten, but another choice of orbitals often changes a share by 10 to 60% of itself, and typically moves a centre by 0.1 eV, or by 0.3 for an early metal's d and 0.7 for a metal's p."}, "notes": ["Our DFT code projects the states on free atoms' orbitals, made orthogonal by Löwdin's method, and our own script averages over energy, so counts and shares are approximate.", "A shell's centre is the mean energy of the middle 80% of its filled states, over all its element's atoms, and its marks are the means around their 10% and 90% points. Its count includes its share of the bonds, so a formally empty shell has one too.", "Energies are from the valence-band top, and states are counted down to −17 eV. A shell may have gaps between its marks, so its centre is a mean and needn't be a level. Weight in a distant band can pull a mark far out, and the centre too.", "The shares of the highest filled and the lowest empty state are means over any states that are degenerate with them. Those within 0.3 eV can differ, since a flatter band nearby can outweigh that state.", "The rest of the states lies in shells that aren't named, such as most elements' outer s, or in no orbital, as between the atoms.", "These states are calculated without spin–orbit coupling, which would split Bi 6p, In 5p and Se 4p.", "The remaining notes are on the crystal's structure and ground state.", "Without spin–orbit coupling, the gap in r²SCAN+rVV10 of a compound of Pb, Bi or Po can be far wider than the real one, as it is in PbTe and Bi₂Te₃.", "With spin–orbit coupling a gap in r²SCAN+rVV10 is usually too narrow, so it needn't be nearer the real one than the gap without.", "r²SCAN+rVV10 can choose the wrong magnetic order, or give one to a crystal that really has none."], "caution": "The crystal's structure or ground state is in some doubt; see the notes after the results.", "structure": {"cell": {"a": 7.779, "c": 6.863}, "sites": [["Bi", "2a", 0, 0, 0], ["In", "4d", 0, 0.5, 0.25], ["Se", "8h", 0.1889, 0.3306, 0]], "relaxed_in": "r²SCAN+rVV10", "starting_structure": "a calculated one from the Alexandria database"}, "values": {"filled_shells": {"Bi 6s": {"electrons_per_atom": 2.0, "centre_eV": -9.99, "lower_mark_eV": -12.3, "upper_mark_eV": -5.2}, "Bi 6p": {"electrons_per_atom": 2.5, "centre_eV": -2.2, "lower_mark_eV": null, "upper_mark_eV": -0.1}, "In 5s": {"electrons_per_atom": 1.0, "centre_eV": -5.96, "lower_mark_eV": -12.6, "upper_mark_eV": -3.6}, "In 5p": {"electrons_per_atom": 1.6, "centre_eV": null, "lower_mark_eV": null, "upper_mark_eV": -1.7}, "Se 4p": {"electrons_per_atom": 4.5, "centre_eV": -2.35, "lower_mark_eV": -5.0, "upper_mark_eV": -0.9}}, "shares_within_0.3_eV_of_the_valence_band_top_percent": {"Bi 6p": 71, "Se 4p": 22, "In 5p": 3, "In 5s": 2, "Bi 6s": 1, "the rest": 1}, "shares_within_0.3_eV_of_the_conduction_band_bottom_percent": {"Bi 6p": 78, "Se 4p": 9, "In 5s": 6, "In 5p": 4, "the rest": 3}, "shares_of_the_highest_filled_state_percent": {"Bi 6p": 70, "Se 4p": 22, "In 5p": 4, "In 5s": 1, "Bi 6s": 1, "the rest": 1}, "shares_of_the_lowest_empty_state_percent": {"Bi 6p": 90, "Se 4p": 6, "the rest": 4}}, "ground_state": {"method": "r²SCAN+rVV10", "program": "our DFT code", "energy_above_hull_meV_per_atom": 82, "magnetic_order": "antiferromagnetic"}, "notes_on_the_results": {"notes": ["Part of In 5p lies far down, among the s bands, which pull its lower mark down to −13.0 eV, and can pull its centre too, which comes out at −5.67 eV, so neither is given as a value.", "Part of Bi 6p lies far down, among the s bands, which pull its lower mark down to −6.8 eV, so that isn't given as a value.", "The remaining notes are on the crystal's structure and ground state.", "The crystal lies 82 meV per atom above another structure of this formula, one built by analogy with a form of BiGa₂Se₄, in space group P4/nnc."]}, "run_times": {"this_property": ["Our DFT code, r²SCAN+rVV10 single point with density of states (14 atoms, 75 k-points, 500-point k-mesh for the density of states, spin-polarised): 80 s on 16 vCPUs (AMD EPYC)."]}}